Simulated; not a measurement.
{"what": "The passage of one Bi atom through monolayer h-BN with a Stone–Wales defect.", "series": ["Metals through monolayer h-BN with a Stone–Wales defect (the metal changes)", "Bi through openings in monolayer h-BN (the opening changes)", "Bi through sheets with a Stone–Wales defect (the sheet changes)"], "method": "Plane-wave PAW DFT in our DFT code, with a smooth cutoff about 510 eV, Gaussian smearing of 0.01 eV, a dipole correction and a search for lower electronic states at each minimum and top. Structures, and every value that names no other method, are from r²SCAN+rVV10 on Γ alone, at its own lattice constant. The values of HSE06+rVV10, rev-vdW-DF2, RPBE are single points at those structures, and not their own minima or saddles. HSE06's rVV10 has our DFT code's own fitted damping. RPBE has no dispersion. The periodic cell is neutral, with one guest, and the sheet free-standing, with no substrate, metal film or field. Energies are static, with no zero-point or thermal terms, and with collinear spin and no spin–orbit coupling.", "search": "The learned potential PET-MAD-S 1.6 proposed the structures: it dropped the atom on up to ten spots of each face (or of one, where they're alike) and put it at 16 random places in the sheet, all within 2.5 Å of the defect's middle, and relaxed 14 ways through, of which 1 had its minima relaxed in DFT. The minima and tops given here were then relaxed in r²SCAN+rVV10, with every atom free and the cell fixed, the tops by a climbing elastic band. The atom was also dropped into the widest channel in r²SCAN+rVV10 itself. The path is the lowest over all those hops, which may be joined through copies by symmetry. Hops that looked far lower than the highest weren't climbed. No path was tried on which the atom stays behind in place of one of the sheet's, so a lower route may exist.", "lab_check": "The barriers are unchecked, as we found no measured one for a metal's passage through a known opening. Against related measurements, mostly on supported sheets or bulk crystals, r²SCAN+rVV10 missed two of our marks. Taking a top under the free atom's energy plus 0.3 eV as passable, it gave 4 of 5 reported outcomes (3 of them inferred with DFT's help), but not the only one that was blocked, Au at bilayer silica. For K on graphene it gave a binding 46% (0.46 eV) stronger, and a height just over 7% lower, than those on graphite, against marks of 25% and 7%. It met our marks on 6 bond lengths in graphene's holes (1.2% off on average; 4 are EXAFS fits of N-doped carbon powders) and on adatoms' sites and magnetism (5 of 6 right, but not Co's site).", "known_errors": "The search can miss a lower path or minimum. A second one, with other random starts and twice the effort, moved 5 of 58 random cases' barriers by over 0.1 eV: one down by 0.4 eV (53%), and four up by 8 to 14%. Another learned potential led DFT to a barrier over 0.1 eV lower in 2 of 27 (by 4 to 5%), and to such a deeper minimum in 1 of 28 (by 7% of its binding). Cells about twice as large moved 10 barriers by 0.05 eV on average (1.5% of their mean, but 45% of the smallest), and their binding energies by up to 7%, though the cases that depend most on the k-mesh weren't among them. In 4 cases VASP, on the same structures, differed by up to 0.02 eV in the barrier (at most 8%) and up to 0.13 eV in the binding energy (29% of that one).", "definitions": "A minimum counts if the guest has pulled none of the sheet's atoms from its place and lies within 3.3 Å of the defect's axis, or else only where no other was found. A landing is the lowest such one that an atom dropped from that side relaxed into, which can lie within the sheet, or at which the proposed paths stopped at over 0.5 Å from the middle on that side, if the way from there has the same top. A barrier is the path's top over that landing, so it leaves out the energy to get away again afterwards. The binding energy is the free atom's and the empty sheet's, less that of the deepest minimum that counts, which needn't lie on the path. A height is over the sheet's middle plane, as that lies about the atom. The solid metal is rhombohedral Bi.", "empty_sheet": {"cell": "B36N36", "unstrained_lattice_constant_A": 2.499, "faces_are_alike": false, "widest_straight_channel_radius_to_the_nuclei_A": 1.52, "buckling_A": 1.64, "cell_moment_muB": {"r²SCAN+rVV10": 0.0, "HSE06+rVV10": 0.0, "rev-vdW-DF2": 0.0, "RPBE": 0.0}, "highest_filled_and_lowest_empty_level_from_the_upper_vacuum_eV": {"r²SCAN+rVV10": [-5.66, -1.74], "HSE06+rVV10": [-6.22, -1.52]}, "about": "This is the lowest form that was found from starts near the plain cut. One whose atoms have hopped to other sites could be lower.", "largest_move_as_the_opening_relaxed_A": 0.89}, "free_atom_moment_muB": {"r²SCAN+rVV10": 3.0, "HSE06+rVV10": 3.0, "rev-vdW-DF2": 3.0, "RPBE": 3.0}, "outcome": "In the atom's deepest minimum the rotated bond has turned back, so the defect is gone, which gains the sheet alone 7.2 eV in r²SCAN+rVV10. The lowest path that was found goes by way of that healed sheet, so its top is no barrier for passing through the defect, and neither that nor a binding energy is given.", "landing_from_above": {"height_A": 3.53, "nearest_neighbours_A": {"N": [3.55], "B": [3.77, 3.83, 3.85]}, "guest_hirshfeld_moment_muB": 2.82, "guest_bader_charge_e": 0.03, "sheet_bonds_opened": ["B–B from 1.69 to 2.50 Å", "N–N from 1.45 to 2.50 Å"], "sheet_bonds_made": ["B–N from 2.47 to 1.45 Å", "B–N from 2.64 to 1.44 Å"], "largest_move_of_a_sheet_atom_A": 1.05, "cell_moment_muB": {"r²SCAN+rVV10": 3.0, "HSE06+rVV10": 3.0, "rev-vdW-DF2": 3.0, "RPBE": 3.0}, "highest_filled_and_lowest_empty_level_from_the_upper_vacuum_eV": {"r²SCAN+rVV10": [-5.32, -2.78], "HSE06+rVV10": [-5.59, -2.87]}}, "landing_from_below": {"height_A": -3.52, "nearest_neighbours_A": {"N": [3.53], "B": [3.8, 3.8, 3.81]}, "guest_hirshfeld_moment_muB": 2.82, "guest_bader_charge_e": 0.03, "sheet_bonds_opened": ["B–B from 1.69 to 2.50 Å", "N–N from 1.45 to 2.50 Å"], "sheet_bonds_made": ["B–N from 2.47 to 1.45 Å", "B–N from 2.64 to 1.44 Å"], "largest_move_of_a_sheet_atom_A": 1.05, "cell_moment_muB": {"r²SCAN+rVV10": 3.0, "HSE06+rVV10": 3.0, "rev-vdW-DF2": 3.0, "RPBE": 3.0}, "highest_filled_and_lowest_empty_level_from_the_upper_vacuum_eV": {"r²SCAN+rVV10": [-5.25, -2.72], "HSE06+rVV10": [-5.53, -2.82]}}, "top_of_the_path": {"height_A": 0.0, "nearest_neighbours_A": {"N": [2.03, 2.05], "B": [2.46, 2.47]}, "guest_hirshfeld_moment_muB": 0.54, "guest_bader_charge_e": 1.15, "sheet_bonds_opened": ["B–N from 1.46 to 4.05 Å", "N–N from 1.45 to 3.89 Å"], "largest_move_of_a_sheet_atom_A": 3.18, "cell_moment_muB": {"r²SCAN+rVV10": 1.0, "HSE06+rVV10": 1.0, "rev-vdW-DF2": 1.0, "RPBE": 1.0}, "highest_filled_and_lowest_empty_level_from_the_upper_vacuum_eV": {"r²SCAN+rVV10": [-4.22, -3.07], "HSE06+rVV10": [-4.58, -2.93]}, "energy_of_bending_the_sheet_alone_eV": 6.06}, "path": {"about": "From above to below, in r²SCAN+rVV10. Energies count from the landing from above, and the images' include the smearing's entropy.", "steps": [{"minimum_eV": 0.0, "height_A": 3.53, "nearest_neighbours_A": {"N": [3.55], "B": [3.77, 3.83, 3.85]}}, {"hop": "not climbed, as it looked far lower than the highest"}, {"minimum_eV": 6.81, "height_A": 1.89, "nearest_neighbours_A": {"N": [2.11, 2.12]}}, {"hop": "climbed", "top_eV": 10.32, "images_height_A": [1.89, 1.77, 1.58, 1.06, 0.0, -1.13, -1.65, -1.68], "images_eV": [6.81, 6.88, 7.13, 8.01, 10.32, 8.53, 7.19, 7.08], "images_cell_moment_muB": [1.0, 1.0, 1.0, 1.0, 1.0, 1.0, 1.0, 1.0]}, {"minimum_eV": 7.08, "height_A": -1.68, "nearest_neighbours_A": {"N": [2.14, 2.16], "B": [2.36]}}, {"hop": "not climbed, as it looked far lower than the highest"}, {"minimum_eV": 6.68, "height_A": -1.9, "nearest_neighbours_A": {"N": [2.17, 2.2], "B": [2.26]}}, {"hop": "not climbed, as it looked far lower than the highest"}, {"minimum_eV": 0.0, "height_A": -3.52, "nearest_neighbours_A": {"N": [3.53], "B": [3.8, 3.8, 3.81]}}], "crosses_this_far_from_the_axis_A": 0.3}, "structures": {"about": "Cartesian positions in Å, from r²SCAN+rVV10, of the guest and of 24 of the sheet's atoms about its way.", "cell": [[14.996, 0.0, 0.0], [-7.498, 12.987, 0.0], [0.0, 0.0, 14.0]], "empty": ["B -0.38 -0.44 -0.41", "N 0.29 0.62 0.12", "B -1.72 2.45 0.18", "N -0.36 1.90 0.38", "N -1.79 3.93 0.28", "B 1.82 -3.98 -0.34", "B 0.43 -1.92 -0.59", "N 1.75 -2.51 -0.36", "B 1.76 0.66 0.34", "N 2.94 -0.26 0.14", "B 0.75 2.72 0.72", "N 1.98 1.99 0.79", "N 0.67 4.13 0.76", "B 2.96 -1.73 -0.09", "B 4.28 0.40 0.23", "B 3.22 2.64 0.67", "N -4.33 -0.40 -0.32", "N -3.21 -2.63 -0.62", "B -3.01 0.27 -0.32", "N -1.82 -0.55 -0.58", "N -2.97 1.72 -0.06", "B -0.67 -4.13 -0.63", "B -1.95 -1.98 -0.74", "N -0.71 -2.74 -0.86"], "landing_from_above": ["Bi -0.66 1.68 3.49", "B -0.62 0.36 -0.04", "N 0.62 -0.36 -0.03", "B -1.88 2.53 -0.03", "N -0.62 1.80 -0.05", "N -1.87 3.97 -0.02", "B 1.87 -3.97 0.00", "B 0.62 -1.80 -0.01", "N 1.87 -2.53 0.00", "B 1.87 0.36 -0.02", "N 3.12 -0.36 0.00", "B 0.63 2.53 -0.03", "N 1.87 1.80 -0.02", "N 0.62 3.97 -0.02", "B 3.12 -1.80 0.00", "B 4.37 0.36 0.01", "B 3.12 2.53 -0.01", "N -4.37 -0.36 0.00", "N -3.12 -2.53 0.00", "B -3.12 0.36 -0.01", "N -1.87 -0.36 -0.03", "N -3.12 1.80 -0.02", "B -0.62 -3.97 0.00", "B -1.87 -1.80 -0.01", "N -0.62 -2.53 -0.01"], "landing_from_below": ["Bi -0.63 1.79 -3.49", "B -0.62 0.36 0.03", "N 0.62 -0.36 0.02", "B -1.88 2.53 0.03", "N -0.62 1.80 0.05", "N -1.87 3.97 0.02", "B 1.87 -3.97 -0.01", "B 0.62 -1.80 0.01", "N 1.87 -2.53 0.00", "B 1.87 0.36 0.01", "N 3.12 -0.36 0.00", "B 0.63 2.53 0.03", "N 1.87 1.80 0.02", "N 0.63 3.97 0.02", "B 3.12 -1.80 0.00", "B 4.37 0.36 -0.01", "B 3.12 2.53 0.00", "N -4.37 -0.36 0.00", "N -3.12 -2.53 0.00", "B -3.12 0.36 0.01", "N -1.87 -0.36 0.02", "N -3.12 1.80 0.02", "B -0.62 -3.97 -0.01", "B -1.87 -1.80 0.01", "N -0.62 -2.53 0.00"], "top_of_the_path": ["Bi -0.32 0.12 -0.70", "B 1.06 -1.14 -2.31", "N 1.83 -0.12 -2.56", "B -1.91 2.61 -0.13", "N -0.65 2.12 -0.57", "N -1.92 4.04 0.06", "B 1.83 -3.98 -0.02", "B 0.59 -2.15 -0.97", "N 1.84 -2.57 -0.37", "B 2.26 0.51 -1.32", "N 3.15 -0.32 -0.49", "B 0.65 2.70 -0.61", "N 1.91 1.93 -0.85", "N 0.62 4.08 -0.23", "B 3.09 -1.77 -0.31", "B 4.35 0.39 -0.14", "B 3.11 2.59 -0.35", "N -4.45 -0.36 0.31", "N -3.22 -2.58 0.20", "B -3.19 0.34 0.22", "N -2.05 -0.50 0.21", "N -3.13 1.81 0.10", "B -0.70 -4.01 -0.05", "B -1.99 -1.90 -0.02", "N -0.73 -2.61 -0.44"]}, "run_times": ["relaxation with r²SCAN+rVV10 in our DFT code (2 atoms): 4 s on 8 vCPUs (AMD EPYC).", "starting structures, relaxed by the learned potential PET-MAD-S 1.6 (72 atoms): 128 s on 4 vCPUs (AMD EPYC).", "r²SCAN+rVV10 relaxations in our DFT code, with searches for lower electronic states, 19 runs (72 to 73 atoms): 30 to 1,291 s each on 16 vCPUs (AMD EPYC, AMD EPYC 9755, Intel Xeon).", "a search for resting places and paths, by the learned potential PET-MAD-S 1.6 (73 atoms): 2,728 s on 8 vCPUs (AMD EPYC).", "r²SCAN+rVV10 climbing elastic band in our DFT code, with a search for lower electronic states at its top (73 atoms): 1,283 s on 16 vCPUs (Intel Xeon).", "single points in our DFT code, with searches for lower electronic states, by r²SCAN+rVV10, rev-vdW-DF2, RPBE, 5 runs (1 to 73 atoms): 46 to 377 s each on 16 vCPUs (AMD EPYC, Intel Xeon).", "HSE06+rVV10 single point in our DFT code, started from r²SCAN+rVV10's, with searches for lower electronic states, 3 runs (73 atoms): 20 to 24 s each on one H100.", "single points in our DFT code, with searches for lower electronic states, by r²SCAN+rVV10 (72 atoms): 84 s on 16 vCPUs (Intel Xeon).", "HSE06+rVV10 single point in our DFT code, started from r²SCAN+rVV10's, with searches for lower electronic states, 2 runs (1 to 72 atoms): 16 to 19 s each on one H200.", "r²SCAN+rVV10 relaxation of the solid metal in our DFT code (2 atoms): 11 s on 8 vCPUs (AMD EPYC)."]}